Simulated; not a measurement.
{"formula": "Ba2Si", "space_group": "Pnma", "property": "point defect", "of": {"defect": "Si vacancy"}, "method": {"name": "HSE06 supercell at one k-point, with the atoms held where r²SCAN left them after a search in PBEsol, and corrected for its size", "program": "VASP 6.6.1, with our DFT code for the band gap and the permittivities, and pydefect 0.10.1 for the correction", "known_error": "Seven anion vacancies' levels were 0.5 eV from measured ones on average."}, "notes": ["Charges from +4 to +2 were calculated, in a supercell of 48 atoms whose images lie 13.2 Å apart. There, at one mean-value k-point, away from Γ, VASP relaxed five defect structures with PBEsol, and then, with r²SCAN, the best at each charge that the defect held. A relaxation stops, often at its first step in the second functional, once it is predicted to gain under 4 meV more in the first or 8 meV in the second, and that gain is counted. One that runs out of steps may have up to 50 meV left. The size correction (after Kumagai and Oba) uses a static permittivity of 26 to 39 by axis, from our DFT code's perturbation theory with r²SCAN. That functional gives this crystal a direct gap of only 0.16 eV, so the permittivity is a rough one, from a coarse k-mesh that avoids the points of high symmetry.", "A shallow level's depth isn't the hybrid's own, since the model takes its mass and permittivity from the study in r²SCAN."], "caution": "Some of these results are doubtful; see the notes after them.", "structure": {"cell": {"a": 8.465, "b": 5.411, "c": 10.121}, "sites": [["Ba", "4c", 0.0189, 0.25, 0.1715], ["Ba", "4c", 0.1464, 0.25, 0.5835], ["Si", "4c", 0.2492, 0.25, 0.9003]], "relaxed_in": "r²SCAN", "starting_structure": "a calculated one from the Materials Project"}, "values": {"host_band_gap_eV": 0.3, "stable_charges": [2, 1, 0], "further_charges_may_be_stable": true, "transition_levels": [{"charges": "+2/+1", "above_valence_band_eV": 0.29, "below_conduction_band_eV": 0.01, "kind": "shallow donor"}, {"charges": "+1/0", "above_valence_band_eV": 0.3, "below_conduction_band_eV": 0.0, "kind": "shallow donor"}]}, "ground_state": {"method": "r²SCAN", "program": "our DFT code", "energy_above_hull_meV_per_atom": 0, "magnetic_order": "none"}, "notes_on_the_results": {"notes": ["VASP then ran HSE06 on two of the defect's structures and on the perfect cell, with the atoms held. Those are the states that were stable in r²SCAN or might become so, and the hybrid hasn't tested any other charge. The valence-band top is the perfect cell's highest level, moved by r²SCAN's step from its k-point to the true top, and the gap of 0.3 eV is HSE06's by our DFT code.", "As the Fermi level rises through the gap, the defect's charge goes from +2 to +1, then 0. (+2/+1) is shallow: no supercell had that charge, and a hydrogen-like model with a calculated band mass of 0.27 free-electron masses binds it by roughly 0.014 eV. (+1/0) is shallow: no supercell had that charge, and a hydrogen-like model with a calculated band mass of 0.27 free-electron masses binds it by under 0.01 eV. No negative state was found to be stable in the gap.", "Counting from the valence-band top, the study from r²SCAN's energies, in the same gap, has (+2/+1) shallow, about 0.014 eV from the conduction-band bottom by a hydrogen-like model; (+1/0) shallow, under 0.01 eV from the conduction-band bottom by a hydrogen-like model.", "At a charge of +2, its 7 nearest Ba (at first 3.32 to 3.60 Å away) move by up to 0.2 Å outwards and 0.1 Å inwards.", "No run was made at a charge of +1 and 0, so a deeper state there isn't ruled out. No run was made at a negative charge, since the search stops where PBEsol shows no level of the defect's own for more electrons, so such a state isn't ruled out.", "The remaining notes are on the crystal's structure and ground state.", "In r²SCAN, a gap as narrow as this crystal's is often half the real one, or less."]}, "run_times": {"this_property": ["Our DFT code, r²SCAN single point, 2 runs (12 atoms): 10 s (24 k-points) and 18 s (90 k-points) on 4 vCPUs (Intel Xeon).", "Our DFT code, HSE06 single point with band energies, 2 runs (12 atoms, 32 k-points): 69 s (bands at 2 k-points) and 92 s (bands at 4 k-points) on 32 vCPUs (Intel Xeon).", "Our DFT code, r²SCAN single point with band energies (12 atoms, 54 k-points, bands at 4 k-points): 15 s on 4 vCPUs (Intel Xeon).", "Our DFT code, r²SCAN DFPT permittivity and Born charges with their ground state (12 atoms, 24 k-points): 3.1 min on 16 vCPUs (Intel Xeon).", "Our DFT code, r²SCAN DFPT Γ-point phonons with their ground state (12 atoms, 24 k-points): 5.2 min on 16 vCPUs (Intel Xeon).", "pydefect, finite-size charge corrections, 9 runs: 2 to 3 s each on 4 vCPUs (Intel Xeon), summing to 21 s.", "Its runs, timed or not, include those on the perfect crystal, and the semilocal search for the defect's structures."]}}